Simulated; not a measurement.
{"material": "I4₁/amd HfSiO₄(110) on Fm-3m TiC(100)", "what": "A dielectric film's permittivity, and the inverse capacitance of its ideal interface, calculated in r²SCAN+rVV10", "check_against_measurements": "The interface capacitance from this method failed its check against measurements, so it is only an ideal, abrupt interface's and shouldn't be taken for a real device's. On six measured capacitors it did worse than guessing, being about 60 m²/F too low for two of amorphous Al₂O₃, for which sapphire stood in, and from 7 too low to 9 too high for the others. The permittivities were far better than guessing, but also missed the bars that were set beforehand: the static one through a few crystals with soft modes, and the electronic one narrowly.", "cell": {"method": "Both lattices are from r²SCAN+rVV10 in VASP, and the electrode is strained to fit the film. This is the pair's smallest fit, whose faces needn't be those that would grow. The learned potential PET-MAD, with D3's dispersion, relaxed 32 placings and chose the endings and how the two lie. r²SCAN+rVV10 in our DFT code then relaxed the stack to 0.01 eV/Å, within any symmetry that it nearly had, and with the electrode's last 3 Å held where that potential left it. The DFT runs have no spin. It wasn't searched for unstable modes, and nothing tests whether the two would react.", "film": {"bulk_lattice_lengths_A": [6.557, 6.557, 5.963], "atoms": 120, "thickness_between_outer_atoms_A": 22.7, "plane_at_the_interface_before_relaxing": "4 O"}, "electrode": {"bulk_lattice_lengths_A": [4.326, 4.326, 4.326], "atoms": 60, "thickness_between_outer_atoms_A": 8.9, "plane_at_the_interface_before_relaxing": "6 Ti and 6 C", "strain_in_the_plane": "+1.1% and −2.5%"}, "shortest_distance_across": "2.16 Å, from the electrode's Ti to the film's O"}, "definitions": "The permittivity is along the film's normal. For a film of thickness t, 1/C per area is t/(ε ε₀) plus this one interface's inverse capacitance, and a capacitor's other interface adds its own. t counts from where the film would begin if all its atoms had the density of its middle, and each Å by which that plane is moved into the film adds 11.29/ε m²/F. A negative value only means that the film acts thinner than t. The added oxide thickness is the same quantity in Å of SiO₂. The electrode's imperfect screening is included. A small part of that, the Fermi level's rise within its bands, was worked out from its levels outside the program. Here t counts from 1.45 Å above the electrode's highest atom. Our DFT code's own output counts t from the input's dielectric_boundary, midway between the two sides, and lacks that small part, so it prints another value.", "with_relaxed_ions": {"method": "r²SCAN+rVV10, on 5×3 k-points with 0.15 eV of Gaussian smearing. A charged sheet over the film draws in 3×10¹² electrons per cm², and the values come from a straight line through the potential's change in the film. The ions relax in its field, at 0 K, with the film free along its normal and in shear but clamped in its plane. Constant forces cancel those that the first relaxation left.", "program": "Our DFT code (PAW, 500 eV)", "known_error": "The permittivity was a median of 4% from measurements at room temperature, on 39 crystals, but four of the five measured above 30 came out 18 to 110% too high. The inverse capacitance failed its check, and in trials on about 40 stacks a thicker film, a tighter relaxation or an electrode's finer k-mesh moved it by up to 0.8 m²/F, but for one that then fell into another structure.", "errors_from_the_lines_bend_and_any_leak_alone": {"permittivity": 0.01, "inverse_capacitance_m2_per_F": 0.01}, "static_permittivity": 11.4, "inverse_interface_capacitance_m2_per_F": 1.1, "added_oxide_thickness_A": 0.4}, "with_frozen_ions": {"method": "r²SCAN+rVV10, on 5×3 k-points with 0.15 eV of Gaussian smearing. A charged sheet over the film draws in 3×10¹² electrons per cm², and the values come from a straight line through the potential's change in the film. The ions are frozen.", "program": "Our DFT code (PAW, 500 eV)", "known_error": "The permittivity was 5% too high on average, against 36 measured crystals. This inverse capacitance wasn't compared with measurements. A k-mesh twice as fine moved it by up to 0.3 m²/F on ten electrodes. VASP repeated it within 0.5 on five of the six stacks that had a value in both codes.", "errors_from_the_lines_bend_and_any_leak_alone": {"permittivity": 0.001, "inverse_capacitance_m2_per_F": 0.01}, "electronic_permittivity": 3.67, "inverse_interface_capacitance_m2_per_F": 2.7, "added_oxide_thickness_A": 0.9}, "bulk_crystal": {"method": "The dielectric response of the film's bulk crystal in r²SCAN+rVV10, along the film's normal, at 0 K and in a fixed cell", "program": "our DFT code", "known_error": "Against measurements, the electronic value was 5% too high on average (41 crystals). The static one was a median of 5% off (43), but up to 60% too high where a mode is soft, and over three times too high in rutile.", "pressure_at_this_lattice_GPa": 0.7, "static_permittivity": 11.4, "electronic_permittivity": 3.66}, "structure": {"about": "As relaxed above. The first 120 atoms are the film's.", "cell_in_the_plane_A": [[3.225, 5.015], [-7.8, 5.015]], "symbols": "O O Hf Si O O O O Hf Si O O O O Hf Si O O O O Hf Si O O O O Hf Si O O O O Hf Si O O O O Hf Si O O O O Hf Si O O O O Hf Si O O O O Hf Si O O O O Hf Si O O O O Hf Si O O O O Hf Si O O O O Hf Si O O O O Hf Si O O O O Hf Si O O O O Hf Si O O O O Hf Si O O O O Hf Si O O O O Hf Si O O Ti C Ti C Ti C Ti C Ti C Ti C Ti C Ti C Ti C Ti C Ti C Ti C Ti C Ti C Ti C Ti C Ti C Ti C Ti C Ti C Ti C Ti C Ti C Ti C Ti C Ti C Ti C Ti C Ti C Ti C", "positions_A": "0.28 3.58 39.38; -4.85 6.45 39.38; -3.43 7.52 38.35; -5.04 5.01 38.60; -0.87 4.71 37.65; -3.70 5.32 37.65; -4.86 7.95 36.95; 0.29 2.08 36.95; -2.29 5.01 36.13; 1.61 2.51 36.11; 1.47 3.87 35.25; -6.05 6.16 35.25; -3.30 6.16 34.67; -1.28 3.87 34.67; -5.04 5.01 33.80; -3.43 7.52 33.80; -4.73 7.08 32.94; 0.16 2.95 32.94; -6.50 5.45 32.34; 1.92 4.57 32.34; 1.61 2.51 31.48; -2.29 5.01 31.47; -0.14 1.37 30.62; -4.44 8.66 30.62; 0.61 3.65 30.01; -5.19 6.38 30.01; -3.43 7.52 29.15; -5.05 5.01 29.15; -0.83 4.57 28.30; -3.74 5.45 28.30; -4.89 7.96 27.69; 0.31 2.07 27.69; -2.29 5.01 26.84; 1.61 2.51 26.83; 1.47 3.87 25.97; -6.05 6.15 25.97; -3.29 6.15 25.37; -1.29 3.88 25.37; -5.03 5.01 24.51; -3.42 7.52 24.51; -4.72 7.08 23.65; 0.15 2.95 23.65; -6.49 5.45 23.05; 1.92 4.58 23.05; 1.61 2.51 22.20; -2.29 5.01 22.17; -0.13 1.36 21.35; -4.44 8.66 21.35; 0.64 3.62 20.69; -5.22 6.41 20.69; -3.47 7.55 19.86; -5.08 5.03 19.86; -0.82 4.57 19.01; -3.75 5.46 19.01; -4.81 7.94 18.24; 0.23 2.09 18.24; 3.22 5.01 17.51; -6.19 7.52 17.41; 1.42 4.03 16.84; -5.99 5.99 16.84; -5.23 3.58 39.38; 0.66 6.44 39.38; -1.14 2.51 38.35; 0.47 5.01 38.60; -6.39 4.71 37.65; 1.81 5.32 37.65; -2.58 2.94 36.95; -2.00 7.09 36.95; 0.00 0.00 36.13; -3.90 2.51 36.11; -4.04 3.87 35.25; -0.54 6.16 35.25; -1.01 1.14 34.67; -3.57 8.89 34.67; 0.47 5.01 33.80; -1.14 2.51 33.80; -2.45 2.07 32.94; -2.13 7.96 32.94; -0.99 5.45 32.33; -3.59 4.57 32.33; -3.90 2.51 31.48; 3.22 5.01 31.48; -2.43 6.38 30.62; -2.15 3.65 30.62; -4.91 3.65 30.01; 0.33 6.38 30.01; -1.14 2.51 29.15; 0.47 5.01 29.15; -6.35 4.57 28.29; 1.77 5.45 28.29; -2.60 2.95 27.69; -1.98 7.08 27.69; 3.22 5.01 26.82; -3.90 2.51 26.84; -4.04 3.87 25.98; -0.54 6.15 25.98; -1.01 1.14 25.37; -3.57 8.89 25.37; 0.46 5.02 24.51; -1.15 2.51 24.51; -2.46 2.07 23.65; -2.12 7.96 23.65; -0.99 5.45 23.03; -3.59 4.58 23.03; -0.68 7.52 22.17; 3.22 5.01 22.21; -2.43 6.39 21.31; -2.14 3.64 21.31; -4.92 3.68 20.74; 0.34 6.35 20.74; -1.11 2.48 19.86; 0.50 5.00 19.86; -6.40 4.57 19.04; 1.83 5.46 19.04; -2.57 2.85 18.45; -2.01 7.18 18.45; -2.29 5.01 17.65; -0.68 7.52 17.56; -3.73 3.88 16.71; -0.84 6.14 16.71; -5.69 5.43 6.10; -3.59 5.85 6.00; -3.59 5.85 8.20; -5.69 5.43 8.18; -5.70 5.44 10.36; -3.59 5.85 10.36; -3.58 5.84 12.51; -5.70 5.43 12.54; -5.71 5.47 14.75; -3.56 5.89 14.75; -3.09 3.76 6.10; -0.99 4.18 6.00; -0.99 4.18 8.20; -3.09 3.76 8.18; -3.09 3.76 10.36; -0.99 4.17 10.36; -0.99 4.19 12.51; -3.10 3.77 12.52; -3.10 3.76 14.65; -1.01 4.14 14.75; -0.49 2.09 6.10; -6.19 7.52 6.00; -6.19 7.52 8.20; -0.49 2.09 8.18; -0.50 2.09 10.35; -6.19 7.52 10.34; -6.19 7.52 12.52; -0.50 2.08 12.53; -0.53 2.10 14.57; -6.19 7.52 14.61; -4.08 7.94 6.10; -1.98 8.36 6.00; -1.98 8.36 8.20; -4.08 7.94 8.18; -4.08 7.94 10.35; -1.98 8.36 10.34; -5.20 3.36 12.51; -4.08 7.95 12.53; -4.04 7.93 14.57; -2.02 8.34 14.65; -1.48 6.27 6.10; 0.62 6.69 6.00; 0.62 6.69 8.20; -1.48 6.27 8.18; -1.48 6.27 10.36; 0.63 6.69 10.34; 0.62 6.67 12.51; -1.47 6.26 12.52; -1.47 6.27 14.65; -2.56 1.69 14.65; 1.12 4.60 6.10; -4.57 10.03 6.00; -4.57 10.03 8.20; 1.12 4.60 8.18; 1.12 4.59 10.36; -4.57 10.03 10.37; -4.57 10.03 12.49; 1.12 4.60 12.54; 1.13 4.56 14.75; -7.80 5.01 14.93"}, "run_times": ["structure search with the learned potential PET-MAD and D3 (180 atoms): 525 s on 16 vCPUs (AMD EPYC).", "r²SCAN+rVV10 relaxation of the stack in our DFT code (180 atoms): 521 s on 16 vCPUs (AMD EPYC).", "r²SCAN+rVV10 gating of the stack with frozen ions in our DFT code (180 atoms): 756 s on 16 vCPUs (AMD EPYC).", "r²SCAN+rVV10 gating of the stack with relaxed ions in our DFT code (180 atoms): 1,360 s on 32 vCPUs (AMD EPYC).", "r²SCAN+rVV10 dielectric response of the bulk crystal in our DFT code (12 atoms): 65 s on 16 vCPUs (AMD EPYC)."]}